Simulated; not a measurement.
{"formula": "Zr2Ru", "space_group": "Cmcm", "property": "orbital make-up of the electronic states", "method": {"name": "r²SCAN, with Löwdin's projections of the states", "program": "our DFT code", "known_error": "In our tests on 61 crystals, our DFT code and VASP agreed within 0.05 eV on a centre and 1 point on a share nine times in ten, but another choice of orbitals often changes a share by 10 to 60% of itself, and typically moves a centre by 0.1 eV, or by 0.3 for an early metal's d and 0.7 for a metal's p."}, "notes": ["Our DFT code projects the states on free atoms' orbitals, made orthogonal by Löwdin's method, and our own script averages over energy, so counts and shares are approximate.", "A shell's centre is the mean energy of the middle 80% of its filled states, over all its element's atoms, and its marks are the means around their 10% and 90% points. Its count includes its share of the bonds, so a formally empty shell has one too.", "Energies are from the Fermi level, and states are counted down to −12 eV, or −17 for Zr 4d. A shell may have gaps between its marks, so its centre is a mean and needn't be a level. Weight in a distant band can pull a mark far out, and the centre too.", "Densities of states are of both spins, and are converged to about 5%, except beside narrow peaks and in dips. Those at the Fermi level are averaged over about 0.1 eV, so beside a steep edge they take in its tail.", "The rest of the states lies in shells that aren't named, such as most elements' outer s, or in no orbital, as between the atoms. Most metals' empty p shells aren't projected on, so their neighbours' counts and shares take in part of that weight."], "caution": "The crystal's structure or ground state is in some doubt; see the notes after the results.", "structure": {"cell": {"a": 3.311, "b": 14.355, "c": 4.813}, "sites": [["Zr", "4c", 0, 0.0766, 0.25], ["Zr", "4c", 0, 0.7672, 0.25], ["Ru", "4c", 0, 0.4216, 0.25]], "relaxed_in": "r²SCAN", "starting_structure": "a calculated one from the Open Quantum Materials Database"}, "values": {"filled_shells": {"Zr 4d": {"electrons_per_atom": 3.0, "centre_eV": -2.08, "lower_mark_eV": -3.8, "upper_mark_eV": -0.5}, "Ru 4d": {"electrons_per_atom": 7.4, "centre_eV": -2.58, "lower_mark_eV": -3.8, "upper_mark_eV": -1.3}}, "states_at_the_fermi_level_per_eV_per_atom": 0.68, "mean_states_per_eV_per_atom_in_ranges_from_the_fermi_level": {"−1.5 to 0 eV": 0.83, "−0.3 to 0 eV": 0.65, "0 to 0.3 eV": 0.59, "0 to 1.5 eV": 0.94}, "shares_at_the_fermi_level_percent": {"Zr 4d": 70, "Ru 4d": 13, "the rest": 17}, "states_at_the_fermi_level_per_eV_per_atom_of_its_element": {"Zr 4d": 0.72, "Ru 4d": 0.26}}, "ground_state": {"method": "r²SCAN", "program": "our DFT code", "energy_above_hull_meV_per_atom": 29, "magnetic_order": "none"}, "notes_on_the_results": {"notes": ["Within 1.5 eV of the Fermi level the density of states, per eV and atom and averaged over about 0.1 eV, is highest (1.48) at +1.15 eV. Within 1.5 eV of the Fermi level it is lowest (0.56) at +0.25 eV.", "The remaining notes are on the crystal's structure and ground state.", "Another structure of this formula, one from Alexandria in space group P4/mmm, lies 7 meV per atom below the crystal."]}, "run_times": {"this_property": ["Our DFT code, r²SCAN single point with density of states (6 atoms, 968 k-points, 5,600-point k-mesh for the density of states): 27 s on 16 vCPUs (AMD EPYC)."]}}